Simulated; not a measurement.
{"formula": "Li3Tl3MgBr8", "space_group": "R-3m", "property": "effective masses", "method": {"name": "r²SCAN+rVV10 without spin–orbit coupling or phonons, as the bare bands' conductivity masses, averaged over each edge's carriers at 300 K", "program": "The DFT code and BoltzTraP2 26.3.1", "known_error": "Without spin–orbit coupling, masses in compounds of Tl, Pb, Bi, Po or At can be far off, and in our tests on two lead chalcogenides were about four times the measured ones or more."}, "notes": ["A carrier's mass is the harmonic mean over directions.", "The distance to the next band is the least at one k-point, among the states within 0.1 eV of the edge.", "Spin–orbit coupling on its heavy atoms can change the masses markedly.", "Coordinates of k are in the reciprocal axes of the conventional cell.", "The remaining notes are on the crystal's structure and ground state.", "Without spin–orbit coupling, the gap in r²SCAN+rVV10 of a halide of Tl or Pb is typically about 10% too narrow.", "With spin–orbit coupling a gap in r²SCAN+rVV10 is usually too narrow, so it needn't be nearer the real one than the gap without."], "values": {"electron_mass_mₑ": 0.43, "electron_masses_by_direction_mₑ": {"in the ab plane": 0.47, "along c": 0.38}, "electron_density_of_states_mass_mₑ": 0.42, "effective_density_of_conduction_states_at_300_K_per_cm3": 6.9e+18, "conduction_bottom_at": "Γ", "distance_to_the_next_conduction_band_eV": 0.82, "hole_mass_mₑ": 0.69, "hole_masses_by_direction_mₑ": {"in the ab plane": 2.1, "along c": 0.3}, "hole_density_of_states_mass_mₑ": 1.1, "effective_density_of_valence_states_at_300_K_per_cm3": 2.9e+19, "valence_top_at": "zone-boundary point k = (0, 0, 1.5)", "distance_to_the_next_valence_band_eV": 0.58}, "structure": {"cell": {"a": 7.966, "c": 22.972}, "sites": [["Li", "9d", 0.5, 0, 0.5], ["Tl", "9e", 0.5, 0, 0], ["Mg", "3b", 0, 0, 0.5], ["Br", "6c", 0, 0, 0.2316], ["Br", "18h", 0.1636, 0.8364, 0.5646]], "relaxed_in": "r²SCAN+rVV10", "starting_structure": "a calculated one from the Alexandria database"}, "ground_state": {"method": "r²SCAN+rVV10", "program": "dft", "energy_above_hull_meV_per_atom": 43, "magnetic_order": "none"}, "run_times": {"this_property": ["r²SCAN+rVV10 single point with band energies, 5 runs (15 atoms, 25 k-points): from 7 s (bands at 24 k-points) to 24 s (bands at 320 k-points) on 16 vCPUs (Intel Xeon), summing to 78 s.", "r²SCAN+rVV10 single point with band energies (15 atoms, 25 k-points, bands at 12 k-points): 11 s on 4 vCPUs (Intel Xeon).", "BoltzTraP2, band interpolation and Boltzmann transport (15 atoms, 3 bands, 232 irreducible k-points): 8 s on 4 vCPUs (Intel Xeon).", "Together these used 22 vCPU-minutes."]}}